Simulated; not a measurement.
{"formula": "Mg3Al2Si3O12", "space_group": "Ia-3d", "property": "the elastic constants, and the bulk, shear and Young's moduli", "method": {"name": "small strains, starting from the crystal as relaxed in RPBE", "program": "our DFT code", "run_in": "RPBE", "as_run": ["Our DFT code strained the relaxed crystal, in RPBE."], "in_general": "The cell is strained slightly along each independent direction, its atoms are relaxed, and the elastic constants are read from the stresses, in the ground state's own method and magnetic order. The moduli are Hill's means for a dense polycrystal at 0 K. They say how a perfect crystal gives at first, and nothing of when it yields or breaks. Our DFT code, VASP or ABINIT gives the forces and stresses, and our own scripts fit the constants to them. Outside our DFT code they also relax the atoms, and they correct VASP's stress for its cutoff."}, "notes": ["Our DFT code strained the relaxed crystal, in RPBE."], "values": {"bulk_modulus_in_GPa": 145, "shear_modulus_in_GPa": 76, "Young's_modulus_in_GPa": 194}, "structure": {"cell": {"a": 11.674}, "sites": [["Mg", "24c", 0.125, 0, 0.25], ["Al", "16a", 0, 0, 0], ["Si", "24d", 0.375, 0, 0.25], ["O", "96h", 0.0327, 0.5493, 0.3464]], "relaxed_in": "RPBE", "starting_structure": "a measured one from the Crystallography Open Database"}, "notes_on_the_results": {"notes": ["Elastic constants in GPa (atoms relaxed under strains of about 1%): C₁₁ = 248, C₁₂ = 92.9, C₄₄ = 75.2.", "A polycrystal, by Hill's mean: bulk modulus 145 GPa, shear modulus 76.2 GPa, Young's modulus 194 GPa, Poisson's ratio 0.28."]}, "run_times": {"this_calculation": ["Our DFT code, RPBE relaxation in a fixed cell for the elastic constants, 3 runs (80 atoms, 3×3×3 k-mesh): from 7 s (1 step) to 81 s (6 steps) on 16 vCPUs, summing to 1.9 min."]}}